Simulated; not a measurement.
{"molecule": "Co(EtCp)(OH)", "what": "The cross section and rate for the ionisation of (ethylcyclopentadienyl)(hydroxo)cobalt by electrons, with its polarisability, in the gas", "formula": "C7H10CoO", "ligands": {"EtCp": "ethylcyclopentadienyl", "OH": "hydroxo"}, "about": "Each species is calculated as one molecule in vacuum, in its lowest form found. Molecules are chosen to fill series, and some have never been made.", "series": ["The ions of M(EtCp)(OH), in the gas", "The ions of Co(OH)X, in the gas", "The ions of Co(EtCp)X, in the gas", "The ions of Co(EtCp)₂₋ₙ(OH)ₙ, in the gas"], "method": {"structure": "The lowest form found of the neutral, a quartet, from starts that the learned potential OrbMol-v2 proposed. It was relaxed in ωB97X-D3(BJ), in PySCF.", "cross_section": "The binary-encounter-Bethe (BEB) model of Kim and Rudd (Phys. Rev. A 50, 3954), a formula with no fitted constant, on the binding and kinetic energies of Hartree–Fock orbitals from PySCF 2.15.1. Those are in def2-TZVP. The level with the largest share (94%) of the orbital that ωB97X-D3(BJ)'s ion lacks is moved to ωB97M-V's vertical ionisation energy, as is any that lies above that, and the others keep Hartree–Fock's energies, which are often too deep. The rates depend strongly on those levels, so they're rougher than the peak. It's the total over all the ions that a collision gives, but leaves out excitation followed by autoionisation. Orbitals of like energies are listed together. Atoms beyond Ne have that basis uncontracted, and SBKJC core potentials, after Huo and Kim (Chem. Phys. Lett. 319, 576). Ionisation from those cores is left out.", "on_G₀W₀'s_levels": "The same sum, on ωB97X-D3(BJ)'s orbitals in that basis, with their binding energies from PySCF's G₀W₀ (density-fitted, by analytic continuation), and with no level moved. Each estimates a band of the photoelectron spectrum, without spin–orbit coupling, though beyond about 20 eV a real band often breaks up into satellites. Levels that DFT puts deeper than 40 eV only keep DFT's energies, and are marked so. A level's make-up is Löwdin's, in the free atoms' orbitals. Each spin has levels of its own, which only roughly stand for the ion's multiplets.", "dipole_and_polarisability": "ωB97M-V without its VV10 term, in PySCF, with all electrons in x2c-TZVPPall and diffuse functions. The polarisability is the electronic part alone, from the dipole in small static fields."}, "checks_against_measurements": ["On 1 measured peak cross section of a transition metal's compound, BEB on Hartree–Fock's levels is off by 0.30 Å² (2.0%), but that is too few to judge. BEB on G₀W₀'s levels is off by 9.7%.", "The rates, and the cross sections away from the peak, aren't checked.", "On 23 measured first photoelectron bands of transition metals' compounds (mostly closed shells), G₀W₀ is off by a mean of 0.25 eV (2.6%) and at most 0.7 eV, which passes the limit of 5% that was set beforehand. Their deeper levels aren't checked.", "On 16 measured polarisabilities (of hydrides, halides, three metallocenes and OsO4), ωB97M-V is off by a mean of 0.31 Å³ (3.6%), which passes the limit of 6% that was set beforehand, as do its trends. It had no case like this one, so this counts as unchecked."], "doubts": ["Some of these results are doubtful; see the notes after them."], "vertical_ionisation_energy_eV": {"ωB97M-V": 8.02, "PBE0-D3(BJ)": 7.89, "r²SCAN-D4": 7.6, "B2GP-PLYP-D3(BJ)": 8.14}, "Hartree–Fock_orbitals_[binding_eV,kinetic_eV,electrons]": [[8.4, 39.7, 1, "moved to the ionisation energy"], [8.7, 39.0, 1], [9.0, 33.3, 1], [9.3, 31.4, 1], [11.7, 56.2, 1], [12.0, 64.4, 2], [12.2, 65.0, 1], [13.1, 33.3, 2], [13.2, 156.8, 1], [13.5, 35.9, 1], [13.5, 44.6, 1], [13.9, 34.4, 2], [14.5, 49.5, 1], [14.7, 35.8, 2], [14.9, 161.8, 1], [15.0, 41.8, 3], [15.0, 85.3, 1], [15.1, 56.5, 1], [15.2, 34.1, 1], [16.1, 30.3, 2], [16.8, 26.4, 2], [17.3, 75.6, 1], [17.8, 212.5, 1], [18.2, 86.1, 1], [18.8, 35.9, 1], [18.8, 144.4, 1], [19.4, 170.7, 2], [19.6, 201.5, 1], [19.8, 33.5, 1], [20.1, 73.5, 1], [20.5, 36.1, 1], [20.6, 43.7, 1], [23.2, 36.9, 2], [26.1, 41.0, 3], [26.5, 43.1, 1], [28.7, 36.4, 2], [32.3, 38.2, 2], [33.7, 73.0, 2], [76.9, 113.8, 3], [87.0, 116.4, 3], [120.9, 60.1, 1], [129.4, 60.9, 1], [305.8, 435.9, 14], [557.4, 794.5, 2]], "BEB_cross_section_Å²": {"10 eV": 0.435, "12 eV": 1.13, "15 eV": 2.65, "20 eV": 6.46, "30 eV": 12.5, "50 eV": 18.0, "70 eV": 19.5, "100 eV": 19.5, "200 eV": 16.1, "500 eV": 9.87, "1000 eV": 6.11}, "its_peak": {"eV": 82, "Å²": 19.7}, "BEB_rate_coefficient_for_Maxwellian_electrons_m³_per_s": {"kT = 2 eV": {"value": 6.2e-16, "with_the_methods'_highest_and_lowest_ionisation_energies": [6e-16, 6.8e-16]}, "kT = 3 eV": {"value": 4.2e-15, "with_the_methods'_highest_and_lowest_ionisation_energies": [4.1e-15, 4.4e-15]}, "kT = 5 eV": {"value": 2.5e-14, "with_the_methods'_highest_and_lowest_ionisation_energies": [2.5e-14, 2.6e-14]}, "kT = 10 eV": {"value": 1.3e-13, "with_the_methods'_highest_and_lowest_ionisation_energies": [1.3e-13, 1.3e-13]}}, "on_G₀W₀'s_levels": {"G₀W₀_levels_[binding_eV,kinetic_eV,electrons,make-up]": [[8.1, 64.3, 1, "77% C 2p"], [8.3, 67.0, 1, "77% C 2p"], [8.9, 50.7, 1, "76% C 2p"], [9.0, 166.3, 1, "74% Co 3d"], [9.2, 47.1, 1, "78% C 2p"], [10.0, 142.0, 1, "56% Co 3d, 37% O 2p"], [10.4, 65.9, 1, "82% O 2p"], [10.4, 72.5, 2, "71% O 2p"], [10.7, 128.3, 1, "49% Co 3d, 44% O 2p"], [10.9, 174.8, 1, "68% Co 3d"], [12.0, 179.7, 1, "79% Co 3d"], [12.2, 44.2, 1, "58% C 2p, 35% H 1s"], [12.4, 35.7, 2, "66% C 2p, 31% H 1s"], [12.4, 52.6, 1, "66% C 2p, 22% H 1s"], [12.7, 61.2, 1, "64% C 2p"], [13.0, 34.2, 1, "75% C 2p"], [13.0, 89.4, 2, "52% C 2p, 28% Co 3d"], [13.0, 167.8, 1, "71% Co 3d, 21% C 2p"], [13.5, 34.9, 2, "75% C 2p, 20% H 1s"], [13.6, 64.6, 2, "58% C 2p"], [13.8, 31.8, 1, "77% C 2p"], [13.8, 99.9, 1, "45% C 2p, 39% Co 3d"], [13.9, 35.5, 1, "69% C 2p, 27% H 1s"], [13.9, 120.5, 1, "50% Co 3d, 32% C 2p"], [14.8, 33.0, 1, "66% C 2p, 20% H 1s"], [14.8, 37.4, 1, "64% C 2p"], [15.5, 42.2, 2, "40% C 2p, 28% O 2p"], [15.6, 31.3, 1, "60% C 2p, 26% H 1s"], [15.7, 66.7, 1, "46% O 2p, 20% C 2p"], [17.0, 34.9, 2, "61% C 2p, 20% H 1s"], [17.9, 33.2, 2, "52% C 2p, 26% H 1s"], [18.3, 36.4, 2, "51% C 2p, 23% C 2s"], [20.6, 37.0, 2, "38% C 2s, 31% C 2p"], [22.6, 41.8, 4, "54% C 2s, 29% C 2p"], [24.8, 37.1, 2, "60% C 2s"], [27.3, 39.8, 2, "64% C 2s, 24% C 2p"], [28.9, 73.0, 2, "74% O 2s"], [67.7, 113.7, 3, "100% Co 3p", "DFT's"], [71.8, 115.4, 3, "100% Co 3p", "DFT's"], [105.9, 59.9, 1, "98% Co 3s", "DFT's"], [109.8, 60.5, 1, "98% Co 3s", "DFT's"], [279.9, 435.5, 14, "99% C 1s", "DFT's"], [521.5, 793.9, 2, "100% O 1s", "DFT's"]], "BEB_cross_section_Å²": {"10 eV": 0.389, "12 eV": 1.22, "15 eV": 3.34, "20 eV": 7.82, "30 eV": 14.7, "50 eV": 20.8, "70 eV": 22.4, "100 eV": 22.4, "200 eV": 18.7, "500 eV": 11.5, "1000 eV": 7.12}, "its_peak": {"eV": 82, "Å²": 22.6}, "BEB_rate_coefficient_for_Maxwellian_electrons_m³_per_s": {"kT = 2 eV": 6.9e-16, "kT = 3 eV": 4.9e-15, "kT = 5 eV": 3e-14, "kT = 10 eV": 1.5e-13}, "agreement": "Its first level, at 8.07 eV, is 1% above ωB97M-V's vertical ionisation energy. Its peak is 15% above that on Hartree–Fock's levels, and its rate at kT = 3 eV is 17% above theirs."}, "in_ωB97M-V": {"dipole_moment_D": 1.99, "mean_polarisability_Å³": 15.8}, "atoms_in_ωB97X-D3(BJ)_Å": "Co 0.000 0.000 0.000; C -1.507 0.848 -1.476; C -0.762 -0.162 -2.151; C 0.091 0.024 -3.380; C 1.167 1.102 -3.225; C -0.952 -1.378 -1.434; C -1.819 -1.125 -0.326; C -2.161 0.259 -0.357; H -1.558 1.900 -1.761; H 0.564 -0.940 -3.628; H -0.563 0.273 -4.233; H 1.855 0.850 -2.402; H 0.719 2.083 -2.998; H 1.758 1.210 -4.148; H -0.516 -2.341 -1.703; H -2.181 -1.863 0.390; H -2.813 0.775 0.347; O 1.507 0.715 0.647; H 1.972 1.463 0.267", "notes_on_the_results": {"doubts": ["In ωB97M-V, Co(EtCp)(OH)⁺ at the neutral's structure is a mixture of spins (⟨S²⟩ is 2.56, against 2.00 for a pure triplet), and no energy is corrected for that."]}, "run_times": ["ωB97X-D3(BJ) relaxations of a neutral species, with its vibrations, and its single points in four functionals and with spin–orbit coupling, and its ions at that structure, its Hartree–Fock orbitals and its dipole in small fields, in PySCF (19 atoms): 3,891 s on 8 vCPUs (AMD EPYC).", "ωB97X-D3(BJ) single points of a neutral and its cation, with the neutral's Hartree–Fock orbitals and G0W0 levels, in PySCF (19 atoms): 476 s on 8 vCPUs (Intel Xeon)."]}